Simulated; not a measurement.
{"formula": "C12H32Br2CoO10", "space_group": "P-1", "property": "band gap", "method": {"name": "HSE06, without phonons or spin–orbit coupling", "program": "dft", "known_error": "In our tests on 44 magnetic insulators of 3d metals, HSE06 missed the measured gap, mostly an edge of absorption, by 0.7 eV on average, and was usually too wide."}, "notes": ["Whether the gap is direct is judged in the zone of the magnetic cell, which is twice as large as the crystal's primitive cell and folds its bands.", "Excitations within a partly filled d shell can absorb light far below this gap.", "The remaining notes are on the crystal's structure and ground state.", "r²SCAN+rVV10 can choose the wrong magnetic order, or give one to a crystal that really has none."], "structure": {"cell": {"a": 6.369, "b": 8.738, "c": 9.543, "alpha": 103.33, "beta": 100.04, "gamma": 91.41}, "sites": [["Co", "1a", 0, 0, 0], ["H", "2i", 0.0085, 0.8408, 0.198], ["H", "2i", 0.0849, 0.583, 0.3444], ["H", "2i", 0.1543, 0.2566, 0.9329], ["H", "2i", 0.1192, 0.7877, 0.7781], ["H", "2i", 0.1799, 0.1702, 0.4716], ["H", "2i", 0.1454, 0.5648, 0.9138], ["H", "2i", 0.2077, 0.8697, 0.5836], ["H", "2i", 0.2431, 0.4145, 0.3366], ["H", "2i", 0.2673, 0.4443, 0.6039], ["H", "2i", 0.3101, 0.153, 0.6494], ["H", "2i", 0.326, 0.8978, 0.8606], ["H", "2i", 0.3359, 0.914, 0.4436], ["H", "2i", 0.3525, 0.629, 0.5748], ["H", "2i", 0.3542, 0.5879, 0.1627], ["H", "2i", 0.3839, 0.6074, 0.8512], ["H", "2i", 0.4082, 0.7619, 0.1029], ["C", "2i", 0.1288, 0.4834, 0.3932], ["C", "2i", 0.1791, 0.1062, 0.5577], ["C", "2i", 0.1966, 0.9327, 0.4962], ["C", "2i", 0.2169, 0.5427, 0.555], ["C", "2i", 0.3176, 0.5539, 0.9286], ["C", "2i", 0.4247, 0.635, 0.0827], ["O", "2i", 0.0143, 0.8684, 0.3855], ["O", "2i", 0.0185, 0.1933, 0.9094], ["O", "2i", 0.0567, 0.6211, 0.6273], ["O", "2i", 0.1718, 0.8816, 0.8558], ["O", "2i", 0.3515, 0.3889, 0.897], ["Br", "2i", 0.3454, 0.1129, 0.1934]], "relaxed_in": "r²SCAN+rVV10", "starting_structure": "a measured one from the Crystallography Open Database"}, "values": {"band_gap_eV": 4.87, "gap_type": "direct", "least_direct_gap_eV": 4.87}, "ground_state": {"method": "r²SCAN+rVV10", "program": "dft", "energy_above_hull_meV_per_atom": 158, "band_gap_eV": 1.94, "magnetic_order": "antiferromagnetic"}, "notes_on_the_results": {"notes": ["The remaining notes are on the crystal's structure and ground state.", "Its volume ends 6% smaller than in the measured structure from which it began. The calculation leaves out thermal and zero-point expansion."]}, "run_times": {"this_property": ["HSE06 single point with band energies (114 atoms, 8 k-points, bands at 4 k-points, spin-polarised): 4.2 min on 32 vCPUs (Intel Xeon)."]}}